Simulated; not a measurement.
{"formula": "Mn2AlO4", "space_group": "Pnma", "property": "a calculation that gave no result", "of": {"calculation": "magnetocrystalline anisotropy", "settings": {"functional": "r2SCAN", "self-consistent": false}}, "method": {"name": "magnetocrystalline anisotropy, for the crystal as relaxed in r²SCAN+U (U = 1.7 eV on Mn)", "program": "dft"}, "notes": ["The remaining notes are on the crystal's structure and ground state.", "In our tests on oxides, the gap in r²SCAN with a U missed measured ones by 0.5 eV on average, and was about as often too wide as too narrow.", "r²SCAN+U can choose the wrong magnetic order, or give one to a crystal that really has none."], "structure": {"cell": {"a": 10.249, "b": 6.226, "c": 4.915}, "sites": [["Mn", "4a", 0, 0, 0], ["Mn", "4c", 0.2213, 0.25, 0.4653], ["Al", "4c", 0.4106, 0.25, 0.9195], ["O", "4c", 0.0651, 0.25, 0.7572], ["O", "4c", 0.407, 0.25, 0.268], ["O", "8d", 0.1491, 0.5204, 0.2448]], "relaxed_in": "r²SCAN+U (U = 1.7 eV on Mn)", "starting_structure": "a calculated one from the Materials Project"}, "ground_state": {"method": "r²SCAN+U", "program": "dft", "energy_above_hull_meV_per_atom": 95, "magnetic_order": "antiferromagnetic"}, "notes_on_the_results": {"notes": ["The anisotropy is not settled, since the spins' response to spin–orbit coupling comes out unstable. An unstable response may be the method's fault, or the calculated collinear order may be no minimum.", "The remaining notes are on the crystal's structure and ground state.", "Another structure of this formula, one built by analogy in space group Imma, lies 74 meV per atom below the crystal."]}, "run_times": {"this_calculation": ["r²SCAN single point with force-theorem magnetic anisotropy, stopped by an error, 3 runs (28 atoms, 64 k-points, spin-polarised): 67 s to 2.0 min each on 16 vCPUs (AMD EPYC), summing to 4.3 min."]}}